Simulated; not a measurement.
{"formula": "Ba2Pt4SnAs3", "space_group": "P-4m2", "property": "electric field gradients and quadrupole couplings", "method": {"name": "r²SCAN", "program": "dft", "known_error": "In our tests on 74 crystals, 83 quadrupole couplings of various elements lay typically 10% from the measured ones, and within 25% four times in five, though small ones can be far off."}, "notes": ["The gradients are for atoms at rest. Vzz is the tensor's principal value of largest size. A coupling is the size of eQVzz/h, for the isotope's tabulated quadrupole moment Q (Stone, IAEA, INDC(NDS)-0833, 2021). A site's number counts its element's sites in the structure's order.", "Spin–orbit coupling is left out, which can move the gradients at and beside Pt and Sn. In our tests it moved some heavy elements' by next to nothing, and Bi's in Bi₂Se₃ by over half."], "caution": "Some of these results are doubtful; see the notes after them.", "values": {"sites": {"Ba": {"Vzz_1e21_V_per_m2": -2.61, "asymmetry": 0.45, "isotope": "137Ba", "quadrupole_coupling_size_MHz": 14.9, "highest_NQR_line_MHz": 7.69}, "Pt1": {"Vzz_1e21_V_per_m2": null}, "Pt2": {"Vzz_1e21_V_per_m2": null}, "Pt3": {"Vzz_1e21_V_per_m2": null}, "Sn": {"Vzz_1e21_V_per_m2": -16.3, "asymmetry": 0.0}, "As1": {"Vzz_1e21_V_per_m2": -9.64, "asymmetry": 0.0, "Vzz_axis": "along c", "isotope": "75As", "quadrupole_coupling_size_MHz": 72.5, "highest_NQR_line_MHz": 36.3}, "As2": {"Vzz_1e21_V_per_m2": -2.38, "asymmetry": 0.51, "Vzz_axis": "at right angles to c", "isotope": "75As", "quadrupole_coupling_size_MHz": 17.9, "highest_NQR_line_MHz": 9.34}}}, "structure": {"cell": {"a": 4.604, "c": 10.291}, "sites": [["Ba", "2g", 0, 0.5, 0.2437], ["Pt", "1a", 0, 0, 0], ["Pt", "1b", 0.5, 0.5, 0], ["Pt", "2g", 0, 0.5, 0.6293], ["Sn", "1c", 0.5, 0.5, 0.5], ["As", "1d", 0, 0, 0.5], ["As", "2g", 0, 0.5, 0.8808]], "relaxed_in": "r²SCAN", "starting_structure": "a calculated one from the Alexandria database"}, "ground_state": {"method": "r²SCAN", "program": "dft", "energy_above_hull_meV_per_atom": 123, "magnetic_order": "none"}, "notes_on_the_results": {"notes": ["In 10²¹ V/m², Vzz comes out as +7.67 (asymmetry 0.00) at Pt1, +5.95 (asymmetry 0.00) at Pt2 and −2.71 (asymmetry 0.84) at Pt3. That isn't given as a value, since it's what is left of large parts that cancel, on which our codes have disagreed.", "By Löwdin's projections, As1's p orbital along the axis of Vzz holds 1.25 electrons, and the two across it 1.10 each on average; As2's p orbital along the axis of Vzz holds 1.20 electrons, and the two across it 1.17 each on average. These counts move charge from anions to cations, so they compare only between sites with like neighbours, and to about 0.03 electron. In our tests an imbalance of under 0.2 electron followed the gradient poorly.", "At Ba and Sn, a coarser mesh of k-points may change the gradient by up to a quarter, or by 0.04 × 10²¹ V/m² where it is small.", "Where the asymmetry is near 1, Vzz's sign and axis say little."]}, "run_times": {"this_property": ["r²SCAN single point with electric field gradients, 2 runs (10 atoms): 28 s (968 k-points) and 71 s (1,800 k-points) on 16 vCPUs (Intel Xeon).", "r²SCAN single point (10 atoms, 384 k-points): 93 s on 4 vCPUs (Intel Xeon).", "Together these used 33 vCPU-minutes."]}}